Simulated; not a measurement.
{"step": "SiCl3F* → SiCl3* + F*", "face": "IrSi(011)", "about": "Part of a network of reactions for the thermal atomic layer deposition of IrSi on itself. The slab was cut from the crystal at rev-vdW-DF2's lattice (a = 5.556, b = 3.295, c = 6.265 Å), and is 7.4 Å thick, with its lowest 50% of atoms held and Si outermost. In rev-vdW-DF2 it had the lowest surface energy, by only 1 to 3%, of 38 endings of 9 low-index faces that aren't polar, each in its smallest cell, at chemical potentials midway between those of the film's equilibria with its two neighbouring solids. In rev-vdW-DF2's tests of this slab with Cl, CO and an adatom, a finer k-mesh than the energies' moved an energy of adsorption by up to 0.03 eV (1.6%), and more held layers by 0.07 eV (4.1%), where the percentages are of those energies' mean size.", "method": "Plane-wave PAW DFT in our DFT code. rev-vdW-DF2 made the structures and vibrations, from starts that learned potentials proposed, and r²SCAN+rVV10, optB88-vdW and RPBE are single points on those structures. optB88-vdW is close kin to rev-vdW-DF2, so their agreement shows little, and RPBE has no dispersion, so it binds large fragments too weakly. A star marks what is adsorbed. Each fragment is alone in its cell on a clean face, where a film that grows is crowded and rough. Energies are electronic, with no zero-point energy unless they say so. The slab is Ir48Si48, with its lowest 48 atoms held, in a cell of 1.57 nm² by 25 Å, with a dipole correction. Its k-mesh is 2×2 shifted for structures and 2×2 shifted for energies, which are extrapolated from a Gaussian smearing of 0.2 eV. Each energy had a search for lower electronic states. rev-vdW-DF2's also tested for a magnet, and the other methods have spin only where it found one. Wavenumbers are with the slab held still, so by the reduced mass the stretch of a bond to one of its atoms is too low, by up to about half where that atom is much the lighter. Reactants and products are each at their lowest found, and apart, from runs that aren't among those timed here. For a metal complex that any cycle doses, a whole silane, H2, O2, O3 and N2O, that is only among the forms in which it lands from the gas. Free molecules and solids were relaxed in rev-vdW-DF2 too, in cells and meshes of their own, and each method has one cutoff for them and the slab. Atoms count as bonded within 1.22 times the sum of their covalent radii plus 0.1 Å, and hollows of different stacking aren't told apart.", "search": "The learned potential PET-MAD began 18 scans and 40 guesses with the bonds half made, and refined the lowest, which it also tried at 24 other places. Another learned potential climbed from 32 copies of the lowest tops. DFT tried 2 of the lowest paths, and a lower one may exist. Moves between sites and conformers are taken to be faster than the step. One calculator jumped between all these structures, which is the likely cause of any warning on its trajectory's energy.", "known_errors": ["Against 15 barriers of small molecules on Ru, Rh, Ir and NiAl, derived from measurements (three are those of functionals that match molecular beams, one of them RPBE), the mean absolute error was 0.41 eV (46% of the mean size) in rev-vdW-DF2, 0.50 (55%) in r²SCAN+rVV10, 0.35 (39%) in optB88-vdW and 0.16 (18%) in RPBE. On average rev-vdW-DF2 put the 7 from the gas 0.56 eV (77%) too low, the 5 splittings on the surface 0.29 eV (31%) too low and the 3 recombinations 0.28 eV (22%) too high. In rev-vdW-DF2, 29 differences between them of over 0.2 eV (0.87 on average) were 58% off, and 86% had the right sign. So rev-vdW-DF2 missed our pass mark (0.2 eV and 25%, with differences under 50% off and 85% right in sign). RPBE met it. Trends between faces are barely tested. No measured case had a halogen, a precursor or a large ligand, or was on Mo or a silicide.", "A random 162 steps were searched again on PET-MAD alone, about three times as hard and from another seed. In rev-vdW-DF2 its top was over 0.1 eV lower (about 14% of a typical barrier) in 24, and that much higher in 11. Only 10 of the lower ones were converged saddles that lead to the products, and those were at most 0.5 eV lower.", "As a test of the program alone, VASP made r²SCAN+rVV10 single points on the same structures for 1099 steps of smaller fragments without spin. Its barriers differed from our DFT code's by a mean 0.004 eV (0.6% of their mean size), and by at most 0.03."], "outcome": "On the lowest proposed path DFT couldn't converge this step's saddle, so the barrier is only an estimate, which may be too high or too low. The top is no stationary point: DFT relaxed it with its reacting coordinates held where PET-MAD's path was highest, and with springs on any other bond within the adsorbate that was about to part. ", "reaction_energy_eV": {"rev-vdW-DF2": -1.5, "r²SCAN+rVV10": -1.67, "optB88-vdW": -1.36, "RPBE": -1.15, "range": "0.52 eV, 37% of their mean size (0.31 eV without RPBE)", "signs": "agree"}, "in_rev-vdW-DF2": {"apart": {"SiCl3F*": "no bond to the slab", "SiCl3*": "Si to 1 Ir; Cl to 1 Si", "F*": "F to 1 Si"}, "at_the_top": {"bonds_to_the_slab_Å": {"F1–Si(s)": [2.18], "Cl4–Si(s)": [2.49]}, "own_bonds_Å": {"F1–Si2": 1.66, "Si2–Cl3": 2.09, "Si2–Cl4": 2.16, "Si2–Cl5": 2.06}, "bader_charge_e": -0.31, "bader_charges_e": {"F1": -0.89, "Si2": 2.68, "Cl3": -0.71, "Cl4": -0.69, "Cl5": -0.71}, "work_function_eV": {"clean": 4.95, "with_it": 5.05}, "largest_move_of_a_slab_atom_Å": 0.18, "wavenumbers_cm-1": "127i 11 35 41 67 76 130 155 212 229 278 351 451 522 700", "structure_Å": "F1 0.00 0.00 2.13; Si2 1.27 0.98 2.54; Cl3 0.89 0.85 4.59; Cl4 0.92 3.12 2.50; Cl5 3.20 0.26 2.54; Si(s) -0.37 -0.07 -0.02; Si(s) 0.91 3.35 0.03"}}, "notes": ["SiCl3F* is taken as it lands from the gas, with no full bond from its Si to the slab. A form with one may be much lower, and may be the one in which it lands on another face.", "Past the top further bonds part, to give SiCl2* + Cl* + F*, so the path doesn't end at the equation's products, and any backward rate follows only from detailed balance.", "In RPBE the reactant lies above the free molecule at this structure, so that method's rates here mean little."], "run_times": ["a search for a fragment's poses with the learned potential PET-MAD (101 atoms): 501 s on 16 vCPUs (AMD EPYC).", "a search for a step's saddles with the learned potential PET-MAD (101 atoms): 1,220 s on 16 vCPUs (AMD EPYC).", "rev-vdW-DF2 search for a saddle and its ends in our DFT code, with the learned potential PET-MAD choosing the steps, 2 runs (101 atoms): 670 to 6,328 s each on 16 vCPUs (AMD EPYC, Intel Xeon).", "rev-vdW-DF2 relaxation of a slab in our DFT code (96 atoms): 55 s on 16 vCPUs (AMD EPYC).", "rev-vdW-DF2 single point on a slab in our DFT code, with a search for lower electronic states, 3 runs (96 to 101 atoms): 29 to 1,023 s each on 16 vCPUs (AMD EPYC, Intel Xeon).", "r²SCAN+rVV10 single point on a slab in our DFT code, with a search for lower electronic states, 2 runs (96 to 101 atoms): 116 to 134 s each on 16 vCPUs (AMD EPYC).", "optB88-vdW single point on a slab in our DFT code, with a search for lower electronic states, 2 runs (96 to 101 atoms): 31 to 59 s each on 16 vCPUs (AMD EPYC, Intel Xeon).", "RPBE single point on a slab in our DFT code, with a search for lower electronic states, 2 runs (96 to 101 atoms): 21 to 26 s each on 16 vCPUs (AMD EPYC).", "searches for saddles and their ends with a learned potential, and not DFT (101 atoms): 22 s on one shared H100.", "rev-vdW-DF2 force constants of an adsorbate by finite differences in our DFT code (101 atoms): 824 s on 16 vCPUs (Intel Xeon)."]}